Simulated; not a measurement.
{"formula": "La2PdZn4Al3", "space_group": "P-4m2", "property": "plasma frequency and Fermi velocity", "method": {"name": "r²SCAN", "program": "The DFT code and BoltzTraP2 26.3.1", "known_error": "In our tests on 28 metals, its plasma frequencies missed the measured ones by 13% in the median and were mostly too high, most of all in the magnets Fe and FeSn, at 1.7 and 2.6 times the measured."}, "notes": ["BoltzTraP2 interpolated the bands from 252 irreducible k-points. The sums over the Fermi surface are at 300 K, without spin–orbit coupling. The plasma frequency is Drude's, unscreened. All electrons are taken to have one mean free path λ, which isn't calculated. Correlations that make electrons heavier are left out."], "structure": {"cell": {"a": 4.373, "c": 10.372}, "sites": [["La", "2g", 0, 0.5, 0.2485], ["Pd", "1a", 0, 0, 0], ["Zn", "1c", 0.5, 0.5, 0.5], ["Zn", "1d", 0, 0, 0.5], ["Zn", "2g", 0, 0.5, 0.8732], ["Al", "1b", 0.5, 0.5, 0], ["Al", "2g", 0, 0.5, 0.6313]], "relaxed_in": "r²SCAN", "starting_structure": "a calculated one from the Alexandria database"}, "values": {"plasma_frequency_eV": 4.17, "rms_fermi_velocity_1e5_m_per_s": 5.87, "resistivity_times_mean_free_path_1e-16_ohm_m2": 18.1, "lowest_plasma_frequency_eV": 4.07, "highest_plasma_frequency_eV": 4.22, "resistivity_times_mean_free_path_along_best_axis_1e-16_ohm_m2": 17.5, "resistivity_times_mean_free_path_along_worst_axis_1e-16_ohm_m2": 19.6}, "ground_state": {"method": "r²SCAN", "program": "dft", "energy_above_hull_meV_per_atom": 76, "magnetic_order": "none"}, "notes_on_the_results": {"notes": ["The plasma frequency is 4.22 eV in the ab plane and 4.07 along c, with a root mean square of 4.17. On their own k-mesh, these sums have 0.38 states per eV and atom at the Fermi level.", "The resistivity times λ is 17.5 × 10⁻¹⁶ Ω m² in the ab plane and 19.6 along c, with a harmonic mean of 18.1."]}, "run_times": {"this_property": ["r²SCAN single point with band energies (10 atoms, 256 k-points, bands at 50 k-points): 31 s on 4 vCPUs (AMD EPYC).", "r²SCAN single point with band energies, 4 runs (10 atoms, 256 k-points): from 12 s (bands at 115 k-points) to 21 s (bands at 320 k-points) on 16 vCPUs (AMD EPYC), summing to 67 s.", "BoltzTraP2, band interpolation and Boltzmann transport, 3 runs (10 atoms, 6 bands): from 6 s (50 irreducible k-points) to 7 s (115 irreducible k-points) on 4 vCPUs (AMD EPYC), summing to 19 s.", "Together these used 21 vCPU-minutes."]}}